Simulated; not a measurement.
{"formula": "PdB2O4", "space_group": "I-42d", "property": "refractive index and optical absorption", "method": {"name": "r²SCAN by independent particles, moved to HSE06's gap, without excitons, local fields, phonons or spin–orbit coupling", "program": "dft", "known_error": "In our tests on 54 crystals with direct gaps over 1.2 eV, it missed the refractive index measured below the gap by 3% on average, while Abbe numbers were about a quarter too high, and absorption near the edge was often only half the measured."}, "notes": ["If this gap lies between the filled and the empty d levels of Pd, excitations within that shell can absorb light far below it.", "The onsets share the error of HSE06's gap. We have no test on such crystals, and in our tests on nine compounds of Pd, Pt or Ir without moments, none an oxide, fluoride or chloride, HSE06 missed the measured gap by 0.3 eV on average, either way.", "Coordinates of k are in the reciprocal axes of the conventional cell.", "The remaining notes are on the crystal's structure and ground state.", "In our tests on compounds of Rh, Ir, Pd, Pt or Au with oxygen or a halogen, the gap in r²SCAN was typically 30 to 50% narrower than HSE06's, which may itself be too wide."], "caution": "Some of these results are doubtful; see the notes after them.", "values": {"refractive_index_at_long_wavelengths": 1.94, "electronic_permittivity": 3.74, "refractive_index_at_589_nm": 1.98, "refractive_index_at_589_nm_by_polarisation": {"across c": 2.0, "along c": 1.94}, "birefringence_at_long_wavelengths": 0.051, "birefringence_at_589_nm": 0.063, "abbe_number": 24, "onset_of_direct_absorption_at_1_per_μm_eV": 3.36, "onset_above_band_gap_eV": 0.44, "onset_of_direct_absorption_at_10_per_μm_eV": 3.93, "direct_absorption_at_589_nm_per_μm": 0, "efficiency_of_an_ideal_solar_cell_0.5_μm_thick_by_direct_absorption_percent": 2.0}, "structure": {"cell": {"a": 11.685, "c": 5.709}, "sites": [["Pd", "4a", 0, 0, 0], ["Pd", "8d", 0.4196, 0.25, 0.125], ["B", "8d", 0.9992, 0.25, 0.125], ["B", "16e", 0.1483, 0.6846, 0.4465], ["O", "8d", 0.2487, 0.25, 0.125], ["O", "8d", 0.5893, 0.25, 0.125], ["O", "16e", 0.0698, 0.6625, 0.248], ["O", "16e", 0.0736, 0.1872, 0.2913]], "relaxed_in": "r²SCAN", "starting_structure": "a measured one from the Crystallography Open Database"}, "ground_state": {"method": "r²SCAN", "program": "dft", "energy_above_hull_meV_per_atom": 0, "magnetic_order": "none"}, "notes_on_the_results": {"notes": ["Every transition is moved up by 1.69 eV, which makes the least direct gap 2.99 eV, as in HSE06. The band gap in HSE06 is 2.93 eV, and without phonons nothing is absorbed between the two.", "The transition across r²SCAN's least direct gap, at a point near k = (0, 0, 0.15), is forbidden or nearly so: its Kane energy 2|p|²/m is under 0.01 eV. The first transition at that point whose mean Kane energy is 1 eV or more lies 3.05 eV higher.", "Direct absorption that is under 1 per μm, but can still matter in a thick piece, begins at the least direct gap of 2.99 eV.", "Some polarisation reaches 1 per μm at 3.33 eV, and at 3.65 eV all of them do, a spread of 0.32 eV. By axis, it is first reached at 3.33 eV across c and 3.65 eV along c.", "Up to 10 eV, the mean ε₂, smoothed, has peaks of 1.4 at 4.1 eV, 1.4 at 4.7 eV and 3.9 at 7.9 eV.", "Sunlight (AM1.5G) offers 2.3 mA/cm² above the band gap of 2.93 eV, of which a film 500 nm thick on a mirror, with no reflection at its front, absorbs 0.8 by direct transitions. With only the radiative loss of a perfect absorber with that gap, a film's efficiency would be 2.0%. That is as uncertain as the absorption near the edge.", "The shift exceeds the gap that it corrects, so the strength of the absorption near the edge is uncertain."]}, "run_times": {"this_property": ["HSE06 single point with band energies (42 atoms, 45 k-points, bands at 2 k-points): 1.7 min on 16 vCPUs (AMD EPYC).", "r²SCAN single point with independent-particle optics, 2 runs (42 atoms, 45 k-points): 36 s (1 k-point for the optics, 80 empty bands) and 10 min (128 empty bands) on 4 vCPUs (AMD EPYC).", "Together these used 69 vCPU-minutes."]}}